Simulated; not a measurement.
{"formula": "ZrVGe", "space_group": "P4/nmm", "property": "magnetocrystalline anisotropy and orbital moments", "method": {"name": "r²SCAN with spin–orbit coupling, in the projected form, by second variation, summed by tetrahedra", "program": "dft", "known_error": "On 20 ferromagnetic metals in our tests, given their measured structures and orders, it had the measured easy direction for 16 and the anisotropy constant within a factor of two for 10, but another order can reverse its sign. r²SCAN has no unique form for spins that can tilt. On 60 random magnets with small cells, in the DFT code but with smearing, older PAW data and coarser k-meshes, the spin–orbit part in its multicollinear form, which we trust less, differed from the projected form's by a median of 21%, and had the other sign for 6. In the projected form, second variation came within 10% of self-consistent runs for 56 of the 58 of those that had both."}, "notes": ["In the calculated order, spins are opposed in all of the V–V pairs at 2.64 Å and in none at 3.73 Å. The real crystal's pattern can be another.", "The anisotropy is for 0 K, and includes the dipolar energy. We haven't tested the orbital moments against measurements."], "caution": "The crystal's structure or ground state is in some doubt; see the notes after the results.", "structure": {"origin_choice": 2, "cell": {"a": 3.728, "c": 7.335}, "sites": [["Zr", "2c", 0.25, 0.25, 0.3609], ["V", "2a", 0.75, 0.25, 0], ["Ge", "2c", 0.25, 0.25, 0.7514]], "relaxed_in": "r²SCAN", "starting_structure": "a calculated one from the Open Quantum Materials Database"}, "values": {"anisotropy_constant_MJ_per_m3": 0.063, "anisotropy_energy_meV_per_magnetic_atom": 0.02, "easy_axis": "c", "direction_is_clear_of_the_k_point_error": true, "orbital_moments_μB": {"spins along c": {"V": -0.018}, "spins along a": {"V": -0.021}}}, "ground_state": {"method": "r²SCAN", "program": "dft", "energy_above_hull_meV_per_atom": 0, "magnetic_order": "antiferromagnetic"}, "notes_on_the_results": {"notes": ["Spin–orbit coupling is added to the collinear state by second variation. In r²SCAN the spin moments within atomic spheres are V ±0.99 μB.", "The easy axis is c. Spins at right angles to it, along a, cost 0.0202 meV per magnetic atom more, so K = 0.063 MJ/m³, to within about 0.006 from the k-points and how they are summed.", "In meV per magnetic atom, the energy along a less that along c is made of +0.0125 from spin–orbit coupling in second variation with smearing, +0.0010 from removing the smearing and +0.0067 from the dipolar fields between the atoms (without a sample's shape). Half the change in each element's spin–orbit energy is Zr +0.0020, V +0.0057, Ge +0.0049. That splits what two elements cause together equally between them, and would add up to the first part if second order were exact.", "Orbital moments are means over a site's atoms, projected on orthogonalised (Löwdin) atomic orbitals, in second variation, and positive where parallel to the atom's spin.", "The dipolar part is summed over the spin density of the run without spin–orbit coupling. It leaves out each atom's field on itself, taking an atom to be all the points that lie nearest to it. With touching spheres as the atoms, it would be +0.0074 meV per magnetic atom, in place of +0.0067.", "In its projected form, r²SCAN sees the spin density only along the direction that is being tested, so a tilt of the spins away from that direction has no exchange field.", "The finest k-mesh has 1,600 points. The directions' energies are summed on it by tetrahedra, which have no smearing but converge more slowly with the k-mesh. The density, the spin and orbital moments and the elements' shares have a Gaussian smearing of 0.1 eV. The PAW data and the cutoff, of 429 eV, are the defaults of the DFT code.", "The remaining notes are on the crystal's structure and ground state.", "Only some starts reach its moments, and DFT often gives such a metal moments that the real one lacks, so this one's may not be real."]}, "run_times": {"this_property": ["r²SCAN single point (12 atoms, 200 k-points, spin-polarised): 28 s on 4 vCPUs (Intel Xeon).", "NumPy and SciPy, dipolar sum over the spin density: 7 s on 4 vCPUs (Intel Xeon).", "r²SCAN single point with force-theorem magnetic anisotropy, continued from the converged state (12 atoms, 200 k-points, 1,600-point k-mesh for the non-self-consistent bands, spin-polarised): 3.2 min on 4 vCPUs (Intel Xeon).", "Together these used 15 vCPU-minutes."]}}